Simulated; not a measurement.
{"material": "amorphous SiO₂/largely crystalline HfO₂ with an oxide layer of 50% B and 50% In", "family": "dipole layers between amorphous silica and largely crystalline hafnia", "design": {"dopant": "B", "codopant": "In", "share": 50}, "added_cations_1e14_per_cm2": {"B": 3.63, "In": 3.63}, "method": "Learned potentials made this structure. NEP89 quenched the two films, and PET-MAD relaxed them, and then, with every mass set to 25 u, melted the middle of the stack at 5000 K, held it at 3200 K for 4.5 ps, cooled it to 1400 K in 9 ps and then to 100 K, and relaxed it. r²SCAN at 500 eV (PAW, Γ point, dipole correction) then relaxed it for up to 12 steps, towards 0.12 eV/Å. Atoms tagged 0 stayed where the potentials put them, and those tagged 2 moved as one body. The undoped stacks' and crystalline oxides' values were calculated beforehand in the DFT code, with the same PAW files. A threshold shift is the vacuum step of a blank, which is the same stack with a layer of HfO₂, less this stack's.", "check_against_measurements": "This method missed its check: for six elements, differences between mean shifts were 0.32 V off, where 0.25 was allowed and predicting no change gives 0.44. That supports a large change's direction, and not its size. The other quantities are unchecked. No measured shift was compared for B. No measured shift was compared for In.", "limits": "There is no silicon channel, gate metal or fixed charge, and the layer was put at the interface by hand. The potentials have no explicit long-range electrostatics. PET-MAD's energies favour large dipoles more than r²SCAN's do, so it probably exaggerates differences between layers. The slab's free faces can set its gap. The melt's height is fixed by an assumed volume for each oxide, which the added thickness mostly repeats.", "note": "This is one small glass. Its step scatters from glass to glass by 0.6 to 1.2 V, depending on the layer, so only the mean of many is a prediction. A state's shares are as the DFT code divides it among the atoms, and another division would give other shares.", "zero_of_the_shifts": "The blank only adds HfO₂ to HfO₂, which should shift nothing, yet its vacuum step lies 0.26 ± 0.05 V from that of the stack with no layer, for an unknown cause. So the zero of these shifts is unsure by about that much, and those from the blank were mostly more negative than the measured ones. This layer's mean shift is negative from the blank and positive from the stack with no layer, so the calculation doesn't show which way it moves a threshold.", "threshold_shift_of_all_cells_V": {"mean": -0.071, "standard_error": 0.074, "cells": 126, "mean_from_the_stack_with_no_layer": 0.189}, "r2SCAN": {"vacuum_step_hafnia_less_silica_eV": -2.226, "slab_gap_eV": 4.013, "highest_filled_state_shares": {"O": 0.97, "Si": 0.03, "Hf": 0.0, "B": 0.0, "In": 0.0}, "lowest_empty_state_shares": {"O": 0.53, "Si": 0.04, "Hf": 0.13, "B": 0.02, "In": 0.29}, "threshold_shift_V": 0.53, "largest_force_left_eV_per_angstrom": 0.088, "dopants": {"B": {"effective_coordination_number": 2.95, "oxygen_bond_angstrom": 1.373, "share_of_its_oxygens_on_Si": 0.0, "share_of_its_oxygens_on_Hf": 1.0}, "In": {"effective_coordination_number": 4.49, "oxygen_bond_angstrom": 2.117, "share_of_its_oxygens_on_Si": 0.5, "share_of_its_oxygens_on_Hf": 0.56}}, "Si_O_Si_bridges": 43, "oxygens_on_one_Si": 10, "O_O_bonds": 0}, "structure_from_the_learned_potentials": {"cell_angstrom": [10.5, 10.5, 29.0], "elements": "O O O O O Si Si O O O O O O O Si O O Si O O O Si Si Si Si O O Si O O O Si O Si O O O O O O O Si O O O Si O Si O O Si Si O O Si O Si O O Si Si O O O Si O Si O O Si O Si O O O O Hf Hf O Hf Hf O O O O O O O O Hf O O Hf Hf O Hf O Hf Hf O O O Hf O Hf Hf O Hf O Hf O O O O Hf O Hf Hf O Hf O Hf O Hf O O O O O O O O O O O O O O O Hf Hf Hf O O O O O B O O O B In B B O O In O In O O In O", "tags": "00010000110000011110000101110100111110010010011010111110110100111001111021121221221111122221212221111121122211212212122211121112221211222121211211111111111111111111", "positions_angstrom": [[8.595, 2.858, 5.323], [7.49, 2.323, 7.633], [4.572, 2.184, 7.918], [5.05, 4.905, 12.059], [8.938, 7.068, 8.574], [7.246, 3.088, 6.224], [4.482, 1.883, 6.328], [7.182, 4.684, 6.507], [6.878, 8.232, 18.605], [4.802, 0.156, 9.675], [0.291, 10.341, 7.988], [3.583, 8.041, 5.871], [9.866, 8.601, 6.281], [5.073, 6.066, 6.435], [10.054, 2.414, 5.925], [10.367, 3.828, 11.449], [2.504, 4.029, 11.806], [4.222, 1.688, 9.413], [2.651, 1.128, 9.417], [5.875, 2.416, 5.644], [7.478, 7.368, 6.473], [3.532, 6.531, 6.475], [8.811, 2.454, 8.555], [1.552, 8.595, 14.784], [6.568, 6.095, 7.01], [8.509, 3.596, 9.608], [2.679, 9.288, 10.77], [3.585, 0.241, 14.644], [2.935, 6.519, 7.996], [3.673, 4.967, 9.758], [10.207, 0.818, 5.587], [3.209, 9.513, 6.459], [3.678, 1.74, 15.17], [9.742, 10.082, 11.962], [0.784, 10.42, 12.355], [3.296, 0.193, 13.026], [9.0, 1.147, 9.443], [2.65, 5.409, 5.661], [6.499, 6.269, 8.631], [4.567, 2.715, 10.597], [4.184, 0.282, 6.083], [2.167, 3.931, 6.202], [1.143, 5.528, 9.96], [8.343, 9.506, 8.1], [10.048, 2.59, 7.535], [7.743, 6.715, 9.654], [4.946, 9.915, 14.951], [9.527, 10.202, 8.997], [8.403, 5.706, 10.75], [0.786, 3.398, 5.499], [4.017, 4.169, 11.119], [2.238, 9.713, 12.278], [9.868, 9.546, 10.411], [2.044, 8.413, 13.235], [1.144, 4.866, 11.464], [2.064, 4.099, 7.837], [3.256, 10.084, 9.479], [2.324, 9.918, 15.366], [1.741, 9.798, 5.863], [8.818, 4.19, 11.055], [8.673, 8.107, 7.305], [3.147, 9.31, 8.061], [0.871, 5.967, 12.583], [7.747, 6.676, 13.313], [7.609, 8.006, 12.354], [3.262, 2.797, 5.798], [2.335, 5.307, 8.908], [7.288, 7.846, 10.74], [6.377, 8.89, 12.952], [6.022, 8.768, 14.538], [9.012, 8.791, 12.626], [0.245, 10.005, 6.397], [3.94, 2.707, 23.61], [2.654, 2.449, 19.78], [3.208, 4.809, 15.278], [1.499, 2.706, 23.671], [9.033, 0.858, 19.464], [2.648, 4.456, 23.245], [9.148, 7.955, 21.656], [1.428, 10.024, 18.34], [0.06, 6.205, 22.146], [9.189, 9.711, 23.607], [7.54, 6.037, 16.662], [5.011, 6.455, 20.035], [4.463, 7.57, 17.752], [5.337, 9.734, 19.792], [6.471, 4.215, 18.865], [9.188, 2.71, 23.609], [6.747, 2.708, 23.664], [2.647, 0.955, 23.244], [6.428, 0.958, 21.846], [7.747, 6.171, 19.691], [7.894, 4.457, 23.238], [1.716, 4.067, 19.744], [1.499, 9.704, 23.669], [0.062, 2.707, 22.14], [9.151, 0.964, 21.653], [10.379, 3.576, 16.348], [3.932, 0.992, 19.416], [10.423, 3.05, 20.014], [2.367, 6.024, 19.37], [8.9, 4.311, 17.668], [2.647, 7.954, 23.246], [7.75, 9.795, 19.955], [0.71, 6.425, 17.975], [5.31, 6.208, 22.136], [6.424, 4.458, 21.847], [7.895, 7.957, 23.238], [0.026, 1.111, 17.83], [4.532, 3.356, 15.939], [3.9, 0.958, 21.659], [8.576, 4.231, 15.4], [6.748, 6.208, 23.662], [3.941, 9.71, 23.616], [8.777, 7.888, 19.56], [3.899, 7.962, 21.66], [3.451, 7.732, 19.518], [7.897, 0.958, 23.236], [1.176, 0.957, 21.855], [0.063, 9.705, 22.14], [10.302, 6.124, 19.834], [8.496, 4.24, 19.69], [2.907, 0.638, 17.784], [5.31, 2.707, 22.138], [5.302, 2.494, 20.043], [5.265, 7.3, 14.722], [7.907, 2.393, 19.753], [1.174, 4.458, 21.859], [1.501, 6.205, 23.677], [3.943, 6.208, 23.613], [1.83, 8.1, 18.021], [6.748, 9.708, 23.664], [5.957, 3.696, 14.771], [2.723, 9.714, 19.85], [9.145, 4.463, 21.654], [3.897, 4.462, 21.656], [9.189, 6.207, 23.618], [1.174, 4.274, 17.817], [1.176, 7.952, 21.858], [6.088, 6.228, 18.382], [5.309, 9.708, 22.141], [4.034, 6.602, 16.01], [10.387, 9.706, 19.869], [6.426, 7.959, 21.848], [8.336, 0.463, 17.553], [7.311, 8.833, 15.477], [0.52, 3.445, 14.463], [5.679, 3.091, 18.87], [8.059, 3.683, 12.409], [0.093, 5.751, 16.074], [9.521, 1.722, 15.78], [8.212, 4.865, 16.532], [1.444, 5.4, 14.394], [6.577, 9.31, 19.388], [9.39, 1.005, 16.936], [9.628, 7.717, 17.778], [8.951, 0.914, 12.397], [6.612, 4.964, 13.354], [2.193, 7.232, 15.45], [9.418, 2.466, 13.555], [4.92, 5.146, 17.07], [5.094, 2.478, 17.785], [8.856, 7.566, 15.672], [0.01, 8.664, 15.148]]}, "structure_after_r2SCAN": {"cell_angstrom": [10.5, 10.5, 29.0], "elements": "O O O O O Si Si O O O O O O O Si O O Si O O O Si Si Si Si O O Si O O O Si O Si O O O O O O O Si O O O Si O Si O O Si Si O O Si O Si O O Si Si O O O Si O Si O O Si O Si O O O O Hf Hf O Hf Hf O O O O O O O O Hf O O Hf Hf O Hf O Hf Hf O O O Hf O Hf Hf O Hf O Hf O O O O Hf O Hf Hf O Hf O Hf O Hf O O O O O O O O O O O O O O O Hf Hf Hf O O O O O B O O O B In B B O O In O In O O In O", "tags": "00010000110000011110000101110100111110010010011010111110110100111001111021121221221111122221212221111121122211212212122211121112221211222121211211111111111111111111", "positions_angstrom": [[8.595, 2.858, 5.323], [7.49, 2.323, 7.633], [4.572, 2.184, 7.918], [4.985, 4.858, 12.094], [8.938, 7.068, 8.574], [7.246, 3.088, 6.224], [4.482, 1.883, 6.328], [7.182, 4.684, 6.507], [6.88, 7.666, 18.429], [4.759, 0.15, 9.7], [0.291, 10.341, 7.988], [3.583, 8.041, 5.871], [9.866, 8.601, 6.281], [5.073, 6.066, 6.435], [10.054, 2.414, 5.925], [10.341, 3.69, 11.238], [2.435, 4.043, 11.814], [4.185, 1.674, 9.401], [2.616, 1.114, 9.39], [5.875, 2.416, 5.644], [7.478, 7.368, 6.473], [3.532, 6.531, 6.475], [8.811, 2.454, 8.555], [1.478, 8.114, 14.593], [6.568, 6.095, 7.01], [8.389, 3.608, 9.547], [2.596, 9.204, 10.676], [3.529, -0.29, 14.64], [2.935, 6.519, 7.996], [3.652, 4.964, 9.78], [10.207, 0.818, 5.587], [3.209, 9.513, 6.459], [3.734, 1.202, 15.145], [9.714, 9.952, 11.939], [0.753, 10.278, 12.365], [3.312, -0.234, 13.023], [9.031, 1.156, 9.454], [2.65, 5.409, 5.661], [6.499, 6.269, 8.631], [4.484, 2.69, 10.608], [4.184, 0.282, 6.083], [2.167, 3.931, 6.202], [1.132, 5.556, 9.943], [8.343, 9.506, 8.1], [10.048, 2.59, 7.535], [7.758, 6.675, 9.644], [4.765, 9.217, 15.024], [9.527, 10.202, 8.997], [8.46, 5.678, 10.729], [0.786, 3.398, 5.499], [3.96, 4.143, 11.129], [2.155, 9.481, 12.207], [9.839, 9.472, 10.38], [1.892, 8.1, 13.019], [1.032, 4.799, 11.385], [2.064, 4.099, 7.837], [3.224, 10.073, 9.47], [2.191, 9.438, 15.276], [1.741, 9.798, 5.863], [8.79, 4.13, 10.994], [8.673, 8.107, 7.305], [3.147, 9.31, 8.061], [0.618, 5.741, 12.606], [7.868, 6.47, 13.332], [7.66, 7.824, 12.37], [3.262, 2.797, 5.798], [2.335, 5.307, 8.908], [7.275, 7.75, 10.774], [6.377, 8.583, 13.03], [5.988, 8.253, 14.569], [9.034, 8.638, 12.618], [0.245, 10.005, 6.397], [3.931, 2.143, 23.409], [2.682, 1.921, 19.618], [3.208, 4.292, 15.128], [1.49, 2.142, 23.47], [9.022, 0.335, 19.275], [2.639, 3.892, 23.044], [9.139, 7.392, 21.455], [1.404, 9.463, 18.086], [0.051, 5.641, 21.945], [9.18, 9.147, 23.405], [7.572, 5.449, 16.463], [5.005, 5.9, 19.835], [4.482, 7.043, 17.558], [5.321, 9.153, 19.594], [6.494, 3.656, 18.664], [9.179, 2.146, 23.408], [6.738, 2.144, 23.462], [2.638, 0.392, 23.043], [6.419, 0.394, 21.644], [7.756, 5.615, 19.499], [7.885, 3.894, 23.036], [1.748, 3.537, 19.579], [1.49, 9.14, 23.468], [0.052, 2.144, 21.939], [9.142, 0.4, 21.452], [10.485, 3.009, 16.202], [3.918, 0.455, 19.197], [10.446, 2.499, 19.81], [2.368, 5.51, 19.211], [8.922, 3.701, 17.446], [2.638, 7.391, 23.045], [7.735, 9.264, 19.748], [0.722, 5.88, 17.795], [5.3, 5.644, 21.935], [6.415, 3.894, 21.646], [7.886, 7.393, 23.037], [-0.019, 0.553, 17.616], [4.578, 2.876, 15.763], [3.891, 0.394, 21.458], [8.649, 3.714, 15.162], [6.739, 5.644, 23.461], [3.932, 9.146, 23.415], [8.77, 7.349, 19.361], [3.89, 7.398, 21.458], [3.458, 7.208, 19.313], [7.888, 0.394, 23.035], [1.167, 0.393, 21.654], [0.054, 9.142, 21.938], [10.305, 5.535, 19.651], [8.522, 3.698, 19.482], [2.836, 0.154, 17.595], [5.301, 2.144, 21.936], [5.318, 1.93, 19.848], [5.363, 6.681, 14.585], [7.92, 1.864, 19.648], [1.165, 3.894, 21.658], [1.492, 5.641, 23.476], [3.934, 5.644, 23.412], [1.864, 7.54, 17.782], [6.739, 9.145, 23.463], [6.005, 3.298, 14.608], [2.706, 9.177, 19.608], [9.136, 3.9, 21.453], [3.888, 3.898, 21.455], [9.18, 5.643, 23.417], [1.244, 3.722, 17.654], [1.167, 7.388, 21.656], [6.092, 5.675, 18.199], [5.3, 9.145, 21.94], [4.004, 6.097, 15.842], [10.376, 9.165, 19.662], [6.416, 7.395, 21.646], [8.232, 0.05, 17.389], [7.228, 8.305, 15.562], [0.557, 2.946, 14.316], [5.698, 2.535, 18.68], [8.018, 3.61, 12.326], [0.144, 5.191, 15.935], [9.464, 1.249, 15.612], [8.262, 4.291, 16.323], [1.46, 4.867, 14.198], [6.569, 8.755, 19.192], [9.308, 0.526, 16.752], [9.64, 7.165, 17.605], [8.852, 0.738, 12.34], [6.554, 4.821, 13.37], [2.233, 6.753, 15.134], [9.166, 2.274, 13.546], [4.883, 4.63, 16.912], [5.101, 1.943, 17.595], [8.805, 7.028, 15.448], [-0.032, 8.121, 15.062]]}, "run_times": ["melt and quench of 2 cells with the learned potential PET-MAD, 64 runs (164 atoms): 2,041 to 6,182 s each on 4 vCPUs (AMD EPYC, Intel Xeon).", "r²SCAN relaxation, 128 runs (164 atoms): 115 to 1,090 s each on 16 vCPUs (AMD EPYC, Intel Xeon).", "HSE06 single point, 4 runs (164 atoms): 442 to 849 s each on 16 vCPUs (AMD EPYC, Intel Xeon)."]}